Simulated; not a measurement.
{"formula": "La3AgO6", "space_group": "P2/m", "property": "point defect", "of": {"defect": "Eu on La's site", "site": ["La", "2n", 0.3854, 0.5, 0.2258]}, "method": {"name": "DD-RSH-CAM supercell at one k-point, with the atoms held where r²SCAN left them after a search in PBEsol, and corrected for its size", "program": "VASP 6.6.1, with our DFT code for the band gap and the permittivities, and pydefect 0.10.1 for the correction", "known_error": "Levels of a 4f shell weren't checked against measurement, but in r²SCAN Eu's lay 1.1 and 2.9 eV nearer the valence band, in two crystals, than an empirical model of spectra puts them."}, "notes": ["VASP then ran DD-RSH-CAM on six of the defect's structures and on the perfect cell, with the atoms held. Those are the states that were stable in r²SCAN or might become so, with any other spin that lay lowest in PBEsol but that neither of the two could hold, and the hybrid hasn't tested any other charge. The valence-band top is the perfect cell's highest level, moved by r²SCAN's step from its k-point to the true top, and the gap of 3.4 eV is DD-RSH-CAM's by our DFT code. DD-RSH-CAM's share of exact exchange falls from 100% at short range to 19% at long range, which is the inverse of the crystal's electronic permittivity, and is half way between at 0.3 Å.", "Where Eu has a partly filled d or f shell, its levels are less sure, since its structures and spins come from semilocal functionals, and a hybrid too can misplace such a shell. Spin–orbit coupling is left out, though it is strong in the f shell of Eu.", "Each charge's spin was set by Hund's rule. An electron that might trap itself beside it wasn't sought. Only the nearest neighbours are listed, so longer bonds may be left out.", "The remaining notes are on the crystal's structure and ground state.", "In our tests on oxides and fluorides of Cu or Ag that is beyond divalent, the gap in r²SCAN was typically 45 to 65% narrower than HSE06's, which may itself be too wide."], "caution": "Some of these results are doubtful; see the notes after them.", "structure": {"cell": {"a": 3.979, "b": 5.754, "c": 6.978, "beta": 104.16}, "sites": [["Ag", "1a", 0, 0, 0], ["La", "1c", 0, 0, 0.5], ["La", "2n", 0.3854, 0.5, 0.2258], ["O", "2l", 0.5, 0.2538, 0.5], ["O", "4o", 0.1375, 0.2487, 0.8332]], "relaxed_in": "r²SCAN", "starting_structure": "a calculated one, made by putting other elements into a structure from the Materials Project or the Crystallography Open Database and relaxing it with the learned potential PET-OMat"}, "values": {"host_band_gap_eV": 3.43, "stable_charges": [1, 0, -4], "transition_levels": [{"charges": "+1/0", "above_valence_band_eV": 0.65, "below_conduction_band_eV": 2.78}, {"charges": "0/-4", "above_valence_band_eV": 2.57, "below_conduction_band_eV": 0.86}]}, "ground_state": {"method": "r²SCAN", "program": "our DFT code", "energy_above_hull_meV_per_atom": 0, "magnetic_order": "none"}, "notes_on_the_results": {"notes": ["Charges from +2 to −4 were calculated, in a supercell of 60 atoms whose images lie 10.5 Å apart. There, at one mean-value k-point, away from Γ, VASP relaxed 25 defect structures with PBEsol, and then, with r²SCAN, the best at each charge that the defect held. A relaxation stops, often at its first step in the second functional, once it is predicted to gain under 4 meV more in the first or 8 meV in the second, and that gain is counted. One that runs out of steps may have up to 50 meV left. The size correction (after Kumagai and Oba) uses a static permittivity of 15 to 22 by axis. Of two sites it is on the one that is lowest at a charge of 0, by 0.12 eV in PBEsol. Its other charges were started only there, and on another site its levels may differ.", "As the Fermi level rises through the gap, the defect's charge goes from +1 to 0, then −4. (+1/0) lies 0.65 eV above the valence-band top and 2.78 eV below the conduction-band bottom. (0/−4) lies 2.57 eV above the valence-band top and 0.86 eV below the conduction-band bottom. It takes more than one electron at once (negative U), and there the charge −1 lies 0.52 eV higher, −2 lies 0.33 eV higher and −3 lies 0.71 eV higher.", "Counting from the valence-band top, the study from r²SCAN's energies, in HSE06's gap of 2.5 eV, has (+1/0) at 0.63 eV. That puts (+1/0) 1.83 eV below HSE06's conduction-band bottom.", "At a charge of 0, with six unpaired electrons and 99% of the atoms' spin on one Eu, it has 6 O at 2.27 to 2.47 Å, where La had 6 O at 2.33 to 2.50 Å. At a charge of +1, with five unpaired electrons and 84% of the atoms' spin on one Eu, it has 6 O at 2.25 to 2.45 Å, where La had 6 O at 2.33 to 2.50 Å. At a charge of −4, with eight unpaired electrons and 59% of the atoms' spin on one Eu, it has 6 O at 2.31 to 2.44 Å, where La had 6 O at 2.33 to 2.50 Å.", "At a charge of −2, DD-RSH-CAM leaves a force of 2.4 eV/Å, net of any in the perfect cell, on an atom of a localised state that misses being stable by 0.33 eV, so that state might gain up to some tenths of an eV by relaxing.", "The study in r²SCAN doesn't count a charge of −4, since a carrier is too loosely held there. By that study one electron traps itself in the perfect crystal, and gains 0.42 eV. So the last electron may belong or pass to the host, and that charge may not be stable. In our tests on nine oxides of Zn, Cd or main-group metals, DD-RSH-CAM's gap was always wider than the measured one, by 0.7 eV on average. So this gap may be too wide, and levels may lie nearer one edge or both than is given.", "The remaining notes are on the crystal's structure and ground state.", "The crystal's relaxation began in space group P-1 with 10 atoms in the primitive cell, and ended within 0.03 Å of the higher symmetry of space group P2/m."]}, "run_times": {"this_property": ["Our DFT code, r²SCAN DFPT permittivity and Born charges with their ground state (10 atoms, 90 k-points, further k-points of its own for the field's response): 28 s on 16 vCPUs (AMD EPYC).", "Our DFT code, RPA@r²SCAN dielectric matrix at one q-point with its ground state (10 atoms, 4 k-points, 646 empty bands, 150 eV screening cutoff): 9 s on 16 vCPUs (Intel Xeon).", "Our DFT code, DD-RSH-CAM single point (10 atoms, 108 k-points): 1.8 min on 16 vCPUs (Intel Xeon).", "Our DFT code, DD-RSH-CAM's screened stand-in single point with band energies (10 atoms, 108 k-points, bands at 4 k-points): 4.7 min on 16 vCPUs (Intel Xeon).", "Our DFT code, r²SCAN single point (10 atoms, 60 k-points): 18 s on 4 vCPUs (Intel Xeon).", "Our DFT code, r²SCAN single point (10 atoms, 256 k-points): 6 s on 16 vCPUs (AMD EPYC).", "Our DFT code, HSE06 single point with band energies (10 atoms, 108 k-points, bands at 4 k-points): 3.4 min on 16 vCPUs (Intel Xeon).", "Our DFT code, r²SCAN single point with band energies (10 atoms, 128 k-points, bands at 4 k-points): 22 s on 4 vCPUs (Intel Xeon).", "Our DFT code, r²SCAN DFPT Γ-point phonons, permittivity and Born charges with their ground state (10 atoms, 90 k-points, further k-points of its own for the field's response): 38 s on 16 vCPUs (AMD EPYC).", "pydefect, finite-size charge corrections, 31 runs: 1 to 3 s each on 4 vCPUs (AMD EPYC), summing to 68 s.", "Its runs, timed or not, include those on the perfect crystal, and the semilocal search for the defect's structures."]}}